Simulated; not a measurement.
{"formula": "Pd3Pt2Cu3", "space_group": "Immm", "property": "plasma frequency and Fermi velocity", "method": {"name": "r²SCAN", "program": "The DFT code and BoltzTraP2 26.3.1", "known_error": "In our tests on 28 metals, its plasma frequencies missed the measured ones by 13% in the median and were mostly too high, most of all in the magnets Fe and FeSn, at 1.7 and 2.6 times the measured."}, "notes": ["BoltzTraP2 interpolated the bands from 6084 irreducible k-points. The sums over the Fermi surface are at 300 K, without spin–orbit coupling. The plasma frequency is Drude's, unscreened. All electrons are taken to have one mean free path λ, which isn't calculated. Correlations that make electrons heavier are left out."], "values": {"plasma_frequency_eV": 5.25, "rms_fermi_velocity_1e5_m_per_s": 4.71, "resistivity_times_mean_free_path_1e-16_ohm_m2": 10.1, "lowest_plasma_frequency_eV": 4.69, "highest_plasma_frequency_eV": 5.86, "resistivity_times_mean_free_path_along_best_axis_1e-16_ohm_m2": 9.06, "resistivity_times_mean_free_path_along_worst_axis_1e-16_ohm_m2": 11.4}, "structure": {"cell": {"a": 3.683, "b": 3.884, "c": 15.488}, "sites": [["Pd", "2a", 0, 0, 0], ["Pd", "4j", 0.5, 0, 0.3797], ["Pt", "4i", 0, 0, 0.2461], ["Cu", "2c", 0.5, 0.5, 0], ["Cu", "4j", 0.5, 0, 0.1224]], "relaxed_in": "r²SCAN", "starting_structure": "a calculated one from the Alexandria database"}, "ground_state": {"method": "r²SCAN", "program": "dft", "energy_above_hull_meV_per_atom": 26, "magnetic_order": "none"}, "notes_on_the_results": {"notes": ["The plasma frequency is 5.86 eV along a, 5.13 along b and 4.69 along c, with a root mean square of 5.25. On their own k-mesh, these sums have 0.66 states per eV and atom at the Fermi level.", "The resistivity times λ is 9.06 × 10⁻¹⁶ Ω m² along a, 10.0 along b and 11.4 along c, with a harmonic mean of 10.1."]}, "run_times": {"this_property": ["r²SCAN single point with band energies (8 atoms, 384 k-points, bands at 128 k-points): 23 s on 4 vCPUs (AMD EPYC).", "r²SCAN single point with band energies, 14 runs (8 atoms, 384 k-points): from 11 s (bands at 320 k-points) to 23 s (bands at 1,014 k-points) on 16 vCPUs (AMD EPYC), summing to 4.0 min.", "BoltzTraP2, band interpolation and Boltzmann transport, 4 runs (8 atoms): from 7 s (8 bands, 128 irreducible k-points) to 20 s (10 bands, 1,972 irreducible k-points) on 4 vCPUs (AMD EPYC), summing to 45 s.", "BoltzTraP2, band interpolation and Boltzmann transport (8 atoms, 10 bands, 6,084 irreducible k-points): 2.2 min on 32 vCPUs (Intel Xeon).", "Together these used 2.3 vCPU-hours."]}}